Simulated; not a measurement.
{"formula": "LuRhO3", "space_group": "Pnma", "property": "elastic stiffness", "method": {"name": "r²SCAN, from the stresses under strains of about 1% with the atoms relaxed, at 0 K", "program": "dft", "known_error": "In our tests of r²SCAN on semiconductors and insulators without moments, the bulk modulus was typically 6% from the measured one (167 crystals), and the shear modulus 4%, mostly too high (57)."}, "notes": ["The constants are the independent ones, in Voigt's notation, with x along a and y in the plane of a and b.", "The first three moduli are a polycrystal's, as Hill's means of Reuss's and Voigt's bounds, and they give the sound speeds and the Debye temperature. The hydrostatic bulk modulus is a single crystal's, in the limit of zero pressure. The minimum conductivity is Cahill's estimate of what vibrations alone would carry in the same solid fully disordered, at high temperature, and isn't the crystal's.", "An elastically stable crystal can still have unstable vibrations.", "The remaining notes are on the crystal's structure and ground state.", "In our tests on compounds of Rh, Ir, Pd, Pt or Au with oxygen or a halogen, the gap in r²SCAN was typically 30 to 50% narrower than HSE06's, which may itself be too wide."], "values": {"bulk_modulus_GPa": 211, "shear_modulus_GPa": 76.8, "young_modulus_GPa": 206, "poisson_ratio": 0.34, "elastically_stable": true, "elastic_constants_GPa": {"C11": 404, "C12": 165, "C13": 205, "C22": 288, "C23": 124, "C33": 287, "C44": 39.8, "C55": 134, "C66": 81.2}, "density_g_per_cm3": 9.79, "hydrostatic_bulk_modulus_GPa": 204, "bulk_modulus_bounds_GPa": [204, 218], "shear_modulus_bounds_GPa": [70.3, 83.3], "universal_anisotropy_index": 0.99, "bulk_over_shear_modulus": 2.75, "young_moduli_along_x_y_z_GPa": [232, 212, 175], "linear_compressibilities_along_x_y_z_per_TPa": [0.43, 2.28, 2.19], "longitudinal_sound_speed_km_per_s": 5.66, "transverse_sound_speed_km_per_s": 2.8, "mean_sound_speed_km_per_s": 3.14, "debye_temperature_K": 420, "minimum_lattice_thermal_conductivity_W_per_m_K": 1.3}, "structure": {"cell": {"a": 5.687, "b": 7.514, "c": 5.176}, "sites": [["Lu", "4c", 0.0846, 0.25, 0.4688], ["Rh", "4a", 0, 0, 0], ["O", "4c", 0.4426, 0.25, 0.6414], ["O", "8d", 0.1883, 0.5655, 0.6754]], "relaxed_in": "r²SCAN", "starting_structure": "a calculated one from the Materials Project"}, "ground_state": {"method": "r²SCAN", "program": "dft", "energy_above_hull_meV_per_atom": 0, "magnetic_order": "none"}, "run_times": {"this_property": ["r²SCAN relaxation in a fixed cell for the elastic constants, 2 runs (20 atoms, 90 k-points, 4 steps): 13 to 17 s each on 16 vCPUs (AMD EPYC).", "r²SCAN relaxation in a fixed cell for the elastic constants, 5 runs (20 atoms, 90 k-points): from 9 s (1 step) to 91 s (5 steps) on 4 vCPUs, summing to 4.8 min.", "Together these used 27 vCPU-minutes."]}}